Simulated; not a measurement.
{"material": "YIn on H-terminated diamond(111)", "family": "contacts to diamond", "design": {"semiconductor": "diamond", "face": "(111)", "contact": "YIn", "termination": "H"}, "name": "YIn on H-terminated diamond(111)", "semiconductor": "diamond", "semiconductor_face": "(111)", "contact": "YIn", "contact_structure": "relaxed from COD 1539397", "contact_space_group": "Pm-3m", "spin": "none, so any magnetic order is left out", "terminating_element": "H", "segregated_element": null, "method": "Periodic cells of alternating semiconductor and contact, each with two interfaces and its own orientation of the contact, which takes the strain. The learned potential PET-MAD chose each cell's endings and arrangement. Our DFT code then relaxed all but the semiconductor's middle in r²SCAN (PAW, 480 eV). A barrier joins r²SCAN's Fermi level to the bulk's HSE06 band edges through the electrostatic potential in that middle, with spin–orbit coupling in the valence edge. It and the interface energy are means of the cell's two interfaces. The interface energy is against the bulk semiconductor and the strained contact, whose strain energy is the learned potential's, at the chemical potentials given, which are in the middle of any range that is left free, and against the pure element for any added atoms. That with no reservoir has each cell at the potentials that favour it least, of those that the two crystals allow. A relaxation has settled once its forces are under 0.12 eV/Å and the next step promises under 0.03 eV, or once they are under 0.35 eV/Å and two steps have gained under 0.03 eV.", "check_against_measurements": {"summary": "This method failed its comparison with measurements on such contacts. Against published hole barriers of 38 contacts on bare or terminated diamond, it was 0.62 eV off (root mean square), and 0.31 eV too high on average. The difference between two contacts or terminations was 0.66 eV off, which ties with the 0.67 eV of predicting none. Compounds and interface energies are unchecked. That comparison came before terminated faces were made to keep their order, and a rerun of most of those cases was no better. The calculated gap is 5.30 eV, against a measured 5.47 (as quoted by Baumann and Nemanich, Journal of Applied Physics 83, 2072, 1998). So these values are this method's, and aren't known to be a real contact's.", "properties": {}}, "notes": ["every interface is clean and at 0 K; the search lets the outer 3 to 4 Å of each crystal mix, which for a reactive metal can take up most or all of the contact, as that may be only 11 Å thick", "the search is short and can miss the lowest arrangement, and the barriers have no image lowering or band bending", "the k-mesh is shifted to leave out the zone's centre, so states at a band's very edge aren't sampled; a negative barrier means that the Fermi level lies in the band, and its size is rough", "VASP supplied the band edges' small steps from the k-mesh to the true extrema, and the spin–orbit shift", "each face has one terminating atom for each of its outer atoms, and the search favoured arrangements that keep that layer on it under the contact"], "electron_barrier_eV": 3.04, "hole_barrier_eV": 2.26, "hse06_band_gap_eV": 5.3, "interface_energy_J_per_m2": 0.06, "interface_energy_with_no_reservoir_J_per_m2": 0.29, "values_are": "means over the cells", "cells_without_a_result": 0, "barrier_standard_error_eV": 0.1, "barrier_standard_error_is": "from the 0.14 eV by which such a contact's cells usually scatter", "chemical_potentials_against_the_elements_eV": {"C": 0.0, "Y": -0.62, "In": -0.62}, "cells": [{"contact_face": "(111)", "contact_strains_percent": [-5.1, -5.1], "area_angstrom2": 22.0, "formula": "C80H8In5Y6", "electron_barrier_eV": 3.0, "hole_barrier_eV": 2.3, "interface_energy_J_per_m2": 0.06, "k_mesh": [6, 6, 1], "largest_force_eV_per_angstrom": 0.251, "relaxation_settled": true, "thickest_mixed_layer_angstrom": 0.0, "contact_atoms": 11, "contact_atoms_over_3.6_angstrom_from_the_semiconductors": 11, "structure_from_the_learned_potential": {"lattice_angstrom": [[5.035, 0.0, 0.0], [-2.518, 4.361, 0.0], [-1.605, -0.641, 36.914]], "species": ["Y", "In", "Y", "H", "H", "H", "H", "C", "C", "C", "C", "C", "C", "C", "C", "C", "C", "C", "C", "C", "C", "C", "C", "C", "C", "C", "C", "C", "C", "C", "C", "C", "C", "C", "C", "C", "C", "C", "C", "C", "C", "C", "C", "C", "C", "C", "C", "C", "C", "C", "C", "C", "C", "C", "C", "C", "C", "C", "C", "C", "C", "C", "C", "C", "C", "C", "C", "C", "C", "C", "C", "C", "C", "C", "C", "C", "C", "C", "C", "C", "C", "C", "C", "C", "C", "C", "C", "H", "H", "H", "H", "Y", "In", "Y", "In", "Y", "In", "Y", "In"], "cartesian_positions_angstrom": [[1.28, 3.639, -15.88], [3.8, 2.187, -14.62], [1.284, 0.733, -13.771], [0.043, 4.34, -11.618], [2.478, 4.345, -11.621], [1.258, 2.227, -11.62], [3.778, 2.181, -11.608], [3.777, 2.182, -10.505], [2.518, 0.0, -10.5], [5.031, 0.002, -10.503], [1.256, 2.183, -10.501], [1.256, 0.728, -10.027], [-0.004, 2.906, -10.018], [3.775, 0.732, -10.021], [2.519, 2.907, -10.023], [1.254, 0.726, -8.473], [3.771, 0.723, -8.474], [2.512, 2.905, -8.475], [-0.003, 2.906, -8.471], [-0.006, 1.452, -7.963], [-1.264, 3.631, -7.963], [1.255, 3.632, -7.961], [2.514, 1.452, -7.959], [-1.262, 3.634, -6.422], [-0.002, 1.452, -6.422], [2.518, 1.452, -6.419], [1.256, 3.632, -6.423], [2.513, 4.359, -5.908], [1.258, 2.179, -5.909], [-0.001, 4.359, -5.907], [3.776, 2.18, -5.904], [2.514, 4.36, -4.366], [-0.003, 4.359, -4.366], [1.256, 2.178, -4.366], [-1.262, 2.18, -4.362], [1.256, 0.725, -3.851], [-0.001, 2.906, -3.852], [3.772, 0.725, -3.85], [2.513, 2.905, -3.851], [1.259, 0.727, -2.313], [0.0, 2.907, -2.313], [3.777, 0.727, -2.313], [2.518, 2.907, -2.313], [2.518, 1.454, -1.799], [1.259, 3.634, -1.799], [0.0, 1.454, -1.799], [-1.259, 3.634, -1.799], [2.518, 1.454, -0.257], [1.259, 3.634, -0.257], [0.0, 1.454, -0.257], [-1.259, 3.634, -0.257], [-1.259, 2.18, 0.257], [-2.518, 4.361, 0.257], [1.259, 2.18, 0.257], [0.0, 4.361, 0.257], [-1.259, 2.18, 1.799], [-2.518, 4.361, 1.799], [1.259, 2.18, 1.799], [0.0, 4.361, 1.799], [0.0, 2.907, 2.313], [1.259, 0.727, 2.313], [2.518, 2.907, 2.313], [3.777, 0.727, 2.313], [0.0, 2.909, 3.851], [1.259, 0.729, 3.852], [2.517, 2.91, 3.852], [3.775, 0.729, 3.852], [0.0, 1.456, 4.363], [2.517, 1.457, 4.364], [-1.258, 3.636, 4.362], [1.258, 3.636, 4.364], [-0.0, 1.452, 5.907], [2.518, 1.451, 5.907], [-1.26, 3.63, 5.905], [1.258, 3.63, 5.906], [-1.259, 2.178, 6.418], [1.259, 2.178, 6.418], [-0.0, -0.003, 6.417], [2.517, -0.004, 6.418], [2.514, 4.358, 7.964], [1.255, 2.178, 7.967], [0.0, 4.354, 7.967], [3.777, 2.176, 7.968], [1.257, 0.722, 8.439], [2.515, 2.905, 8.438], [3.774, 0.722, 8.445], [-0.002, 2.903, 8.453], [3.789, 0.709, 9.555], [1.239, 0.702, 9.554], [2.518, 2.93, 9.552], [-0.006, 2.891, 9.562], [2.196, 1.55, 11.967], [4.712, 0.1, 12.787], [-0.318, 3.003, 14.093], [2.2, 1.55, 15.38], [4.718, 0.095, 16.371], [-0.319, 3.002, 17.56], [2.197, 1.547, 18.751], [4.712, 0.093, 19.729]]}, "structure_relaxed_in_r2scan": {"lattice_angstrom": [[5.035, 0.0, 0.0], [-2.518, 4.361, 0.0], [-1.608, -0.652, 37.411]], "species": ["Y", "In", "Y", "H", "H", "H", "H", "C", "C", "C", "C", "C", "C", "C", "C", "C", "C", "C", "C", "C", "C", "C", "C", "C", "C", "C", "C", "C", "C", "C", "C", "C", "C", "C", "C", "C", "C", "C", "C", "C", "C", "C", "C", "C", "C", "C", "C", "C", "C", "C", "C", "C", "C", "C", "C", "C", "C", "C", "C", "C", "C", "C", "C", "C", "C", "C", "C", "C", "C", "C", "C", "C", "C", "C", "C", "C", "C", "C", "C", "C", "C", "C", "C", "C", "C", "C", "C", "H", "H", "H", "H", "Y", "In", "Y", "In", "Y", "In", "Y", "In"], "cartesian_positions_angstrom": [[1.305, 3.64, -16.269], [3.81, 2.194, -14.959], [1.296, 0.738, -14.156], [0.02, 4.348, -11.619], [2.497, 4.35, -11.621], [1.257, 2.204, -11.62], [3.777, 2.181, -11.619], [3.776, 2.181, -10.515], [2.516, -0.001, -10.509], [5.035, -0.0, -10.511], [1.258, 2.18, -10.51], [1.258, 0.725, -10.024], [-0.003, 2.907, -10.025], [3.775, 0.728, -10.027], [2.518, 2.907, -10.026], [1.257, 0.726, -8.474], [3.774, 0.727, -8.477], [2.517, 2.904, -8.477], [-0.002, 2.906, -8.476], [-0.001, 1.451, -7.963], [-1.262, 3.634, -7.964], [1.259, 3.633, -7.965], [2.515, 1.452, -7.964], [-1.26, 3.633, -6.421], [-0.001, 1.453, -6.42], [2.517, 1.453, -6.421], [1.258, 3.632, -6.422], [2.517, 4.36, -5.908], [1.258, 2.179, -5.909], [-0.001, 4.36, -5.911], [3.776, 2.18, -5.91], [2.516, 4.36, -4.366], [-0.001, 4.362, -4.37], [1.26, 2.178, -4.368], [-1.26, 2.181, -4.369], [1.258, 0.725, -3.854], [0.0, 2.907, -3.856], [3.776, 0.727, -3.856], [2.517, 2.907, -3.854], [1.259, 0.727, -2.313], [0.0, 2.907, -2.313], [3.777, 0.727, -2.313], [2.518, 2.907, -2.313], [2.518, 1.454, -1.799], [1.259, 3.634, -1.799], [0.0, 1.454, -1.799], [-1.259, 3.634, -1.799], [2.518, 1.454, -0.257], [1.259, 3.634, -0.257], [0.0, 1.454, -0.257], [-1.259, 3.634, -0.257], [-1.259, 2.18, 0.257], [-2.518, 4.361, 0.257], [1.259, 2.18, 0.257], [0.0, 4.361, 0.257], [-1.259, 2.18, 1.799], [-2.518, 4.361, 1.799], [1.259, 2.18, 1.799], [0.0, 4.361, 1.799], [0.0, 2.907, 2.313], [1.259, 0.727, 2.313], [2.518, 2.907, 2.313], [3.777, 0.727, 2.313], [0.002, 2.911, 3.857], [1.261, 0.728, 3.852], [2.519, 2.91, 3.854], [3.776, 0.728, 3.854], [0.002, 1.454, 4.361], [2.518, 1.456, 4.365], [-1.26, 3.637, 4.369], [1.262, 3.636, 4.37], [0.001, 1.455, 5.902], [2.519, 1.455, 5.907], [-1.257, 3.635, 5.912], [1.26, 3.635, 5.912], [-1.257, 2.179, 6.422], [1.259, 2.179, 6.421], [0.001, 0.004, 6.422], [2.52, 0.003, 6.423], [2.519, 4.36, 7.972], [1.26, 2.184, 7.971], [0.003, 4.36, 7.971], [3.779, 2.182, 7.969], [1.262, 0.73, 8.448], [2.52, 2.906, 8.457], [3.778, 0.729, 8.455], [0.001, 2.907, 8.463], [3.795, 0.72, 9.563], [1.24, 0.715, 9.56], [2.522, 2.933, 9.567], [0.001, 2.91, 9.568], [2.222, 1.534, 12.095], [4.745, 0.077, 12.892], [-0.305, 2.992, 14.203], [2.213, 1.537, 15.408], [4.729, 0.084, 16.517], [-0.304, 2.99, 17.671], [2.216, 1.534, 18.823], [4.732, 0.081, 19.935]]}}, {"contact_face": "(111)", "contact_strains_percent": [-5.1, -5.1], "area_angstrom2": 22.0, "formula": "C80H8In5Y6", "electron_barrier_eV": 3.08, "hole_barrier_eV": 2.22, "interface_energy_J_per_m2": 0.07, "k_mesh": [6, 6, 1], "largest_force_eV_per_angstrom": 0.285, "relaxation_settled": true, "thickest_mixed_layer_angstrom": 0.0, "contact_atoms": 11, "contact_atoms_over_3.6_angstrom_from_the_semiconductors": 11, "structure_from_the_learned_potential": {"lattice_angstrom": [[5.035, 0.0, 0.0], [-2.518, 4.361, 0.0], [-2.561, 1.436, 36.677]], "species": ["Y", "In", "Y", "H", "H", "H", "H", "C", "C", "C", "C", "C", "C", "C", "C", "C", "C", "C", "C", "C", "C", "C", "C", "C", "C", "C", "C", "C", "C", "C", "C", "C", "C", "C", "C", "C", "C", "C", "C", "C", "C", "C", "C", "C", "C", "C", "C", "C", "C", "C", "C", "C", "C", "C", "C", "C", "C", "C", "C", "C", "C", "C", "C", "C", "C", "C", "C", "C", "C", "C", "C", "C", "C", "C", "C", "C", "C", "C", "C", "C", "C", "C", "C", "C", "C", "C", "C", "H", "H", "H", "H", "Y", "In", "Y", "In", "Y", "In", "Y", "In"], "cartesian_positions_angstrom": [[0.012, 2.919, -15.867], [0.009, 0.014, -14.614], [2.528, 1.464, -13.758], [-1.223, 2.2, -11.617], [1.229, 2.199, -11.617], [0.005, 4.326, -11.612], [5.039, 0.002, -11.607], [0.001, 0.001, -10.505], [-1.256, 2.183, -10.498], [1.259, 2.182, -10.498], [2.52, 0.0, -10.493], [2.52, 2.911, -10.024], [1.257, 0.727, -10.023], [3.782, 0.728, -10.022], [0.002, 2.907, -10.014], [1.261, 0.727, -8.474], [2.517, 2.907, -8.474], [-0.001, 2.911, -8.464], [3.773, 0.727, -8.472], [1.261, 3.636, -7.957], [-0.0, 1.453, -7.964], [2.517, 1.455, -7.958], [-1.262, 3.636, -7.956], [-0.002, 1.454, -6.423], [2.516, 1.453, -6.419], [1.256, 3.635, -6.416], [-1.26, 3.635, -6.416], [-0.002, 0.002, -5.905], [2.516, 0.002, -5.9], [-1.261, 2.18, -5.906], [1.257, 2.18, -5.908], [-2.518, 4.36, -4.364], [2.517, -0.001, -4.361], [1.258, 2.181, -4.367], [3.776, 2.183, -4.366], [1.257, 0.728, -3.85], [-0.001, 2.906, -3.85], [3.777, 0.729, -3.852], [2.517, 2.907, -3.851], [1.259, 0.727, -2.313], [0.0, 2.907, -2.313], [3.777, 0.727, -2.313], [2.518, 2.907, -2.313], [2.518, 1.454, -1.799], [1.259, 3.634, -1.799], [0.0, 1.454, -1.799], [-1.259, 3.634, -1.799], [2.518, 1.454, -0.257], [1.259, 3.634, -0.257], [0.0, 1.454, -0.257], [-1.259, 3.634, -0.257], [-1.259, 2.18, 0.257], [-2.518, 4.361, 0.257], [1.259, 2.18, 0.257], [0.0, 4.361, 0.257], [-1.259, 2.18, 1.799], [-2.518, 4.361, 1.799], [1.259, 2.18, 1.799], [0.0, 4.361, 1.799], [0.0, 2.907, 2.313], [1.259, 0.727, 2.313], [2.518, 2.907, 2.313], [3.777, 0.727, 2.313], [-0.004, 2.901, 3.852], [1.255, 0.721, 3.851], [2.516, 2.902, 3.851], [3.775, 0.722, 3.85], [-0.002, 1.448, 4.365], [2.515, 1.447, 4.363], [-1.262, 3.63, 4.363], [1.256, 3.629, 4.361], [-0.004, 1.448, 5.908], [2.514, 1.446, 5.905], [-1.262, 3.627, 5.906], [1.254, 3.628, 5.904], [2.514, 4.352, 6.416], [3.771, 2.174, 6.418], [-0.004, 4.355, 6.418], [1.256, 2.175, 6.417], [2.514, 4.353, 7.965], [3.776, 2.173, 7.966], [1.253, 2.173, 7.965], [-0.003, 4.351, 7.967], [1.255, 0.718, 8.443], [2.515, 2.899, 8.441], [3.773, 0.719, 8.442], [-0.004, 2.899, 8.45], [-0.003, 2.899, 9.554], [1.233, 0.705, 9.56], [2.516, 2.935, 9.557], [3.8, 0.702, 9.56], [2.488, 1.446, 11.743], [-0.03, 2.902, 12.59], [5.007, -0.006, 13.86], [2.49, 1.45, 15.165], [-0.028, 2.903, 16.144], [5.008, -0.003, 17.334], [2.49, 1.449, 18.527], [-0.03, 2.904, 19.504]]}, "structure_relaxed_in_r2scan": {"lattice_angstrom": [[5.035, 0.0, 0.0], [-2.518, 4.361, 0.0], [-2.553, 1.444, 37.204]], "species": ["Y", "In", "Y", "H", "H", "H", "H", "C", "C", "C", "C", "C", "C", "C", "C", "C", "C", "C", "C", "C", "C", "C", "C", "C", "C", "C", "C", "C", "C", "C", "C", "C", "C", "C", "C", "C", "C", "C", "C", "C", "C", "C", "C", "C", "C", "C", "C", "C", "C", "C", "C", "C", "C", "C", "C", "C", "C", "C", "C", "C", "C", "C", "C", "C", "C", "C", "C", "C", "C", "C", "C", "C", "C", "C", "C", "C", "C", "C", "C", "C", "C", "C", "C", "C", "C", "C", "C", "H", "H", "H", "H", "Y", "In", "Y", "In", "Y", "In", "Y", "In"], "cartesian_positions_angstrom": [[0.014, 2.92, -16.274], [0.027, 0.006, -14.939], [2.539, 1.462, -14.218], [-1.23, 2.195, -11.611], [1.232, 2.198, -11.608], [0.004, 4.33, -11.607], [5.035, 0.0, -11.61], [0.001, 0.001, -10.508], [-1.256, 2.181, -10.505], [1.258, 2.181, -10.503], [2.518, -0.001, -10.501], [2.518, 2.908, -10.023], [1.259, 0.727, -10.018], [3.778, 0.727, -10.021], [0.001, 2.908, -10.014], [1.258, 0.727, -8.472], [2.517, 2.91, -8.477], [-0.001, 2.909, -8.468], [3.777, 0.727, -8.474], [1.259, 3.635, -7.96], [-0.002, 1.456, -7.957], [2.518, 1.456, -7.962], [-1.26, 3.633, -7.958], [0.0, 1.454, -6.416], [2.516, 1.455, -6.425], [1.259, 3.634, -6.419], [-1.261, 3.636, -6.419], [-0.001, 0.0, -5.907], [2.516, 0.002, -5.909], [-1.262, 2.181, -5.907], [1.26, 2.18, -5.905], [-2.518, 4.362, -4.368], [2.517, 0.0, -4.369], [1.258, 2.181, -4.365], [3.776, 2.181, -4.366], [1.26, 0.727, -3.851], [-0.001, 2.909, -3.854], [3.774, 0.728, -3.853], [2.518, 2.907, -3.851], [1.259, 0.727, -2.313], [0.0, 2.907, -2.313], [3.777, 0.727, -2.313], [2.518, 2.907, -2.313], [2.518, 1.454, -1.799], [1.259, 3.634, -1.799], [0.0, 1.454, -1.799], [-1.259, 3.634, -1.799], [2.518, 1.454, -0.257], [1.259, 3.634, -0.257], [0.0, 1.454, -0.257], [-1.259, 3.634, -0.257], [-1.259, 2.18, 0.257], [-2.518, 4.361, 0.257], [1.259, 2.18, 0.257], [0.0, 4.361, 0.257], [-1.259, 2.18, 1.799], [-2.518, 4.361, 1.799], [1.259, 2.18, 1.799], [0.0, 4.361, 1.799], [0.0, 2.907, 2.313], [1.259, 0.727, 2.313], [2.518, 2.907, 2.313], [3.777, 0.727, 2.313], [-0.0, 2.906, 3.85], [1.259, 0.727, 3.849], [2.518, 2.906, 3.85], [3.777, 0.728, 3.85], [0.001, 1.454, 4.36], [2.516, 1.452, 4.37], [-1.257, 3.634, 4.361], [1.257, 3.633, 4.364], [-0.0, 1.454, 5.901], [2.519, 1.454, 5.908], [-1.259, 3.632, 5.902], [1.26, 3.634, 5.906], [2.519, 4.361, 6.407], [3.777, 2.18, 6.419], [-0.001, 4.361, 6.418], [1.259, 2.179, 6.42], [2.52, 4.363, 7.953], [3.781, 2.184, 7.964], [1.258, 2.184, 7.967], [0.003, 4.358, 7.966], [1.258, 0.726, 8.446], [2.521, 2.913, 8.445], [3.782, 0.727, 8.447], [0.001, 2.908, 8.455], [0.004, 2.909, 9.557], [1.231, 0.711, 9.554], [2.519, 2.949, 9.553], [3.811, 0.707, 9.555], [2.497, 1.459, 11.972], [-0.026, 2.915, 12.74], [5.022, 0.001, 14.05], [2.503, 1.455, 15.227], [-0.015, 2.908, 16.345], [5.017, 0.002, 17.487], [2.497, 1.457, 18.622], [-0.02, 2.911, 19.734]]}}], "notes_on_the_results": {"notes": ["the search could add or remove atoms at the chemical potentials given, as if from a reservoir, and the interface energy includes what that gained; had the two crystals been their only source, with pure elements left over, the same cells would give 0.29 J/m², or less if those elements reacted in turn"]}, "run_times": ["structure search with the learned potential PET-MAD, 2 runs (99 atoms): 715 to 826 s each on 16 vCPUs (AMD EPYC).", "r²SCAN relaxation in our DFT code, 2 runs (99 atoms): 180 to 771 s each on 16 vCPUs (AMD EPYC, Intel Xeon).", "r²SCAN single point in our DFT code, 2 runs (99 atoms): 84 to 131 s each on 16 vCPUs (AMD EPYC)."]}